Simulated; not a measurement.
{"formula": "Cr2NiPd9", "space_group": "P4/mmm", "property": "electric field gradients and quadrupole couplings", "method": {"name": "r²SCAN", "program": "dft", "known_error": "In our tests on 74 crystals, none a known magnet or with a U, 83 quadrupole couplings lay typically 10% from the measured ones, but small ones can be far off, and in four salts with nearly degenerate d orbitals Fe's Mössbauer splittings were mostly 1.6 to 3 times too large."}, "notes": ["The gradients are those of the magnetic state, whose order, uneven filling of the orbitals or slight distortion can give a site a gradient or an asymmetry that the structure's symmetry forbids.", "The remaining notes are on the crystal's structure and ground state.", "r²SCAN puts the magnetic metals Cr, Fe and Co too low in energy beside many of their compounds, so one that has been made can seem unstable, most of all where that element is among its competing phases.", "r²SCAN can give a metal moments that are too large, or that the real one lacks, and can choose the wrong order."], "caution": "Some of these results are doubtful; see the notes after them.", "structure": {"cell": {"a": 3.871, "c": 11.603}, "sites": [["Cr", "2g", 0, 0, 0.3305], ["Ni", "1a", 0, 0, 0], ["Pd", "1c", 0.5, 0.5, 0], ["Pd", "2e", 0, 0.5, 0.5], ["Pd", "2h", 0.5, 0.5, 0.3314], ["Pd", "4i", 0, 0.5, 0.1629]], "relaxed_in": "r²SCAN", "starting_structure": "a calculated one from the Alexandria database"}, "values": {"sites": null}, "ground_state": {"method": "r²SCAN", "program": "dft", "energy_above_hull_meV_per_atom": 21, "magnetic_order": "antiferromagnetic"}, "notes_on_the_results": {"notes": ["The gradients are for atoms at rest. Vzz is the tensor's principal value of largest size, in 10²¹ V/m², and η its asymmetry. C_Q is the size of eQVzz/h, for ⁵³Cr, which has spin 3/2 and Q = −150 mb (Stone, IAEA, INDC(NDS)-0833, 2021). A site's number counts its element's sites in the structure's order. None is given as a value, since a gradient at Cr didn't settle.", "The gradient at Cr didn't settle, since its Vzz of about +0.03 changes by 0.05 on a coarser mesh of k-points.", "Vzz at other sites: Ni +1.53, Pd1 −0.01, Pd2 −3.72, Pd3 −3.92, Pd4 −1.88. Vzz at Pd1 is unsure, since it changes much with the k-points.", "At another element's site that isn't called unsure, a coarser mesh of k-points may change the gradient by up to a quarter, or by 0.04 × 10²¹ V/m² where it is small."]}, "run_times": {"this_property": ["r²SCAN single point with electric field gradients, 2 runs (24 atoms, spin-polarised): 42 s (243 k-points) and 85 s (576 k-points) on 16 vCPUs (AMD EPYC)."]}}